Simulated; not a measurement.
{"formula": "Sr2LaPtO6", "space_group": "Fm-3m", "property": "electric field gradients and quadrupole couplings", "method": {"name": "r²SCAN", "program": "dft", "known_error": "In our tests on 74 crystals, none a known magnet or with a U, 83 quadrupole couplings lay typically 10% from the measured ones, but small ones can be far off, and in four salts with nearly degenerate d orbitals Fe's Mössbauer splittings were mostly 1.6 to 3 times too large."}, "notes": ["The gradients are for atoms at rest. Vzz is the tensor's principal value of largest size. A coupling is the size of eQVzz/h, for the isotope's tabulated quadrupole moment Q (Stone, IAEA, INDC(NDS)-0833, 2021).", "Spin–orbit coupling is left out, which can move the gradients at and beside Pt. In our tests it moved some heavy elements' by next to nothing, and Bi's in Bi₂Se₃ by over half.", "The gradients are those of the magnetic state, whose order, uneven filling of the orbitals or slight distortion can give a site a gradient or an asymmetry that the structure's symmetry forbids. Where it makes a site's atoms differ, the largest is given. An NQR line leaves out the hyperfine field of that order, which would split it.", "The remaining notes are on the crystal's structure and ground state.", "Without a U, r²SCAN can turn an insulating oxide or halide with moments into a metal.", "The magnetic orders were compared without spin–orbit coupling, which is strong on Pt, and can change which is lowest.", "r²SCAN can give a metal moments that are too large, or that the real one lacks, and can choose the wrong order."], "caution": "The crystal's structure or ground state is in some doubt; see the notes after the results.", "structure": {"cell": {"a": 8.486}, "sites": [["Sr", "8c", 0.25, 0.25, 0.25], ["La", "4a", 0, 0, 0], ["Pt", "4b", 0.5, 0.5, 0.5], ["O", "24e", 0.2699, 0, 0]], "relaxed_in": "r²SCAN", "starting_structure": "a calculated one from the Alexandria database"}, "values": {"sites": {"Sr": {"Vzz_1e21_V_per_m2": 0.0}, "La": {"Vzz_1e21_V_per_m2": 0.0}, "Pt": {"Vzz_1e21_V_per_m2": 0.0}, "O": {"Vzz_1e21_V_per_m2": 7.72, "asymmetry": 0.0, "Vzz_axis": "along ⟨100⟩ (towards a neighbouring Pt)", "isotope": "17O", "quadrupole_coupling_size_MHz": 4.78, "highest_NQR_line_MHz": 1.43}}}, "ground_state": {"method": "r²SCAN", "program": "dft", "energy_above_hull_meV_per_atom": 118, "magnetic_order": "ferromagnetic"}, "notes_on_the_results": {"notes": ["Among the atoms of O, Vzz lies along 3 different directions.", "By Löwdin's projections, O's p orbital along the axis of Vzz holds 1.49 electrons, and the two across it 1.72 each on average. These counts move charge from anions to cations, so they compare only between sites with like neighbours, and to about 0.03 electron. In our tests such counts followed large changes of a gradient, but not always those of about 10%.", "The remaining notes are on the crystal's structure and ground state.", "The Pt ions lie on a symmetry axis and, by a rough count from the net moment, may have their d level partly filled. Uniform strains that split it led to no clearly lower state, but no run started from a Jahn–Teller distortion that alternates from ion to ion. So r²SCAN could have missed a gap that needs such a distortion, or an order of the orbitals or charges.", "Spin–orbit coupling takes the ground state's largest spin moment from 0.37 to 0.08 μB."]}, "run_times": {"this_property": ["r²SCAN single point with electric field gradients, 2 runs (10 atoms, spin-polarised): 30 s (14×14×14 k-mesh) and 48 s (11×11×11 k-mesh) on 16 vCPUs (Intel Xeon).", "r²SCAN single point (10 atoms, 8×8×8 k-mesh, spin-polarised): 39 s on 4 vCPUs (Intel Xeon).", "Together these used 23 vCPU-minutes."]}}